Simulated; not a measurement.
{"formula": "C10H20Cl3NbO2", "space_group": "P-1", "property": "electric field gradients and quadrupole couplings", "method": {"name": "r²SCAN+rVV10", "program": "dft", "known_error": "In our tests on 74 crystals, 83 quadrupole couplings of various elements lay typically 10% from the measured ones, and within 25% four times in five, though small ones can be far off."}, "notes": ["The gradients are for atoms at rest. Vzz is the tensor's principal value of largest size. A coupling is the size of eQVzz/h, for the isotope's tabulated quadrupole moment Q (Stone, IAEA, INDC(NDS)-0833, 2021). A site's number counts its element's sites in the structure's order.", "Our tests had no ²H. Where water or a CH₃, NH₃ or NH₄ group turns, a measured coupling is an average, and can be far smaller.", "The remaining notes are on the crystal's structure and ground state.", "In a crystal of molecules, the gap in r²SCAN+rVV10 was typically 35 to 45% narrower than by G₀W₀ in our tests."], "caution": "Some of these results are doubtful; see the notes after them.", "values": {"sites": {"Nb": {"Vzz_1e21_V_per_m2": 14.3, "asymmetry": 0.81, "isotope": "93Nb", "quadrupole_coupling_size_MHz": 111, "highest_NQR_line_MHz": 17.4}, "H1": {"Vzz_1e21_V_per_m2": 2.73, "asymmetry": 0.03, "isotope": "2H", "quadrupole_coupling_size_MHz": 0.188, "highest_NQR_line_MHz": 0.143}, "H2": {"Vzz_1e21_V_per_m2": 2.71, "asymmetry": 0.08, "isotope": "2H", "quadrupole_coupling_size_MHz": 0.188, "highest_NQR_line_MHz": 0.144}, "H3": {"Vzz_1e21_V_per_m2": 2.73, "asymmetry": 0.05, "isotope": "2H", "quadrupole_coupling_size_MHz": 0.189, "highest_NQR_line_MHz": 0.144}, "H4": {"Vzz_1e21_V_per_m2": 2.82, "asymmetry": 0.03, "isotope": "2H", "quadrupole_coupling_size_MHz": 0.195, "highest_NQR_line_MHz": 0.148}, "H5": {"Vzz_1e21_V_per_m2": 2.77, "asymmetry": 0.1, "isotope": "2H", "quadrupole_coupling_size_MHz": 0.191, "highest_NQR_line_MHz": 0.148}, "H6": {"Vzz_1e21_V_per_m2": 2.69, "asymmetry": 0.03, "isotope": "2H", "quadrupole_coupling_size_MHz": 0.186, "highest_NQR_line_MHz": 0.141}, "H7": {"Vzz_1e21_V_per_m2": 2.82, "asymmetry": 0.02, "isotope": "2H", "quadrupole_coupling_size_MHz": 0.195, "highest_NQR_line_MHz": 0.147}, "H8": {"Vzz_1e21_V_per_m2": 2.79, "asymmetry": 0.1, "isotope": "2H", "quadrupole_coupling_size_MHz": 0.193, "highest_NQR_line_MHz": 0.15}, "H9": {"Vzz_1e21_V_per_m2": 2.79, "asymmetry": 0.03, "isotope": "2H", "quadrupole_coupling_size_MHz": 0.193, "highest_NQR_line_MHz": 0.146}, "H10": {"Vzz_1e21_V_per_m2": 2.63, "asymmetry": 0.09, "isotope": "2H", "quadrupole_coupling_size_MHz": 0.182, "highest_NQR_line_MHz": 0.14}, "H11": {"Vzz_1e21_V_per_m2": 2.68, "asymmetry": 0.09, "isotope": "2H", "quadrupole_coupling_size_MHz": 0.185, "highest_NQR_line_MHz": 0.143}, "H12": {"Vzz_1e21_V_per_m2": 2.7, "asymmetry": 0.09, "isotope": "2H", "quadrupole_coupling_size_MHz": 0.186, "highest_NQR_line_MHz": 0.144}, "H13": {"Vzz_1e21_V_per_m2": 2.62, "asymmetry": 0.07, "isotope": "2H", "quadrupole_coupling_size_MHz": 0.181, "highest_NQR_line_MHz": 0.139}, "H14": {"Vzz_1e21_V_per_m2": 2.68, "asymmetry": 0.03, "isotope": "2H", "quadrupole_coupling_size_MHz": 0.185, "highest_NQR_line_MHz": 0.14}, "H15": {"Vzz_1e21_V_per_m2": 2.82, "asymmetry": 0.03, "isotope": "2H", "quadrupole_coupling_size_MHz": 0.195, "highest_NQR_line_MHz": 0.148}, "H16": {"Vzz_1e21_V_per_m2": 2.81, "asymmetry": 0.03, "isotope": "2H", "quadrupole_coupling_size_MHz": 0.195, "highest_NQR_line_MHz": 0.147}, "H17": {"Vzz_1e21_V_per_m2": 2.65, "asymmetry": 0.09, "isotope": "2H", "quadrupole_coupling_size_MHz": 0.183, "highest_NQR_line_MHz": 0.142}, "H18": {"Vzz_1e21_V_per_m2": 2.66, "asymmetry": 0.11, "isotope": "2H", "quadrupole_coupling_size_MHz": 0.184, "highest_NQR_line_MHz": 0.143}, "H19": {"Vzz_1e21_V_per_m2": 2.56, "asymmetry": 0.07, "isotope": "2H", "quadrupole_coupling_size_MHz": 0.177, "highest_NQR_line_MHz": 0.136}, "H20": {"Vzz_1e21_V_per_m2": 2.87, "asymmetry": 0.03, "isotope": "2H", "quadrupole_coupling_size_MHz": 0.198, "highest_NQR_line_MHz": 0.15}, "C1": {"Vzz_1e21_V_per_m2": 4.7, "asymmetry": 0.57}, "C2": {"Vzz_1e21_V_per_m2": 0.95, "asymmetry": 0.63}, "C3": {"Vzz_1e21_V_per_m2": 4.46, "asymmetry": 0.62}, "C4": {"Vzz_1e21_V_per_m2": 5.02, "asymmetry": 0.2}, "C5": {"Vzz_1e21_V_per_m2": 0.58, "asymmetry": 0.11}, "C6": {"Vzz_1e21_V_per_m2": 0.98, "asymmetry": 0.33}, "C7": {"Vzz_1e21_V_per_m2": 5.06, "asymmetry": 0.06}, "C8": {"Vzz_1e21_V_per_m2": 5.17, "asymmetry": 0.05}, "C9": {"Vzz_1e21_V_per_m2": 4.54, "asymmetry": 0.17}, "C10": {"Vzz_1e21_V_per_m2": 0.68, "asymmetry": 0.3}, "O1": {"Vzz_1e21_V_per_m2": -19.0, "asymmetry": 0.67, "isotope": "17O", "quadrupole_coupling_size_MHz": 11.8, "highest_NQR_line_MHz": 3.29}, "O2": {"Vzz_1e21_V_per_m2": -18.3, "asymmetry": 0.72, "isotope": "17O", "quadrupole_coupling_size_MHz": 11.3, "highest_NQR_line_MHz": 3.14}, "Cl1": {"Vzz_1e21_V_per_m2": 9.26, "asymmetry": 0.7, "Vzz_axis": "towards a neighbouring Nb", "isotope": "35Cl", "quadrupole_coupling_size_MHz": 18.3, "highest_NQR_line_MHz": 9.87}, "Cl2": {"Vzz_1e21_V_per_m2": 8.6, "asymmetry": 0.45, "Vzz_axis": "towards a neighbouring Nb", "isotope": "35Cl", "quadrupole_coupling_size_MHz": 17.0, "highest_NQR_line_MHz": 8.77}, "Cl3": {"Vzz_1e21_V_per_m2": 8.35, "asymmetry": 0.64, "Vzz_axis": "towards a neighbouring Nb", "isotope": "35Cl", "quadrupole_coupling_size_MHz": 16.5, "highest_NQR_line_MHz": 8.78}}}, "structure": {"cell": {"a": 6.917, "b": 7.214, "c": 15.047, "alpha": 80.56, "beta": 76.85, "gamma": 72.51}, "sites": [["Nb", "2i", 0.0037, 0.231, 0.2161], ["H", "2i", 0.0062, 0.5737, 0.5771], ["H", "2i", 0.0572, 0.0388, 0.9285], ["H", "2i", 0.0894, 0.7505, 0.3419], ["H", "2i", 0.1716, 0.1174, 0.5174], ["H", "2i", 0.1484, 0.3782, 0.9367], ["H", "2i", 0.2328, 0.4249, 0.3539], ["H", "2i", 0.1828, 0.8121, 0.4871], ["H", "2i", 0.2519, 0.0536, 0.6565], ["H", "2i", 0.2602, 0.3224, 0.5201], ["H", "2i", 0.2782, 0.2163, 0.7283], ["H", "2i", 0.3058, 0.0723, 0.8788], ["H", "2i", 0.3059, 0.4374, 0.9998], ["H", "2i", 0.3291, 0.7589, 0.9833], ["H", "2i", 0.3301, 0.7586, 0.281], ["H", "2i", 0.4107, 0.138, 0.4498], ["H", "2i", 0.3561, 0.6007, 0.4401], ["H", "2i", 0.4007, 0.3994, 0.8807], ["H", "2i", 0.4518, 0.9739, 0.7218], ["H", "2i", 0.4549, 0.7185, 0.8677], ["H", "2i", 0.428, 0.8195, 0.4238], ["C", "2i", 0.112, 0.2069, 0.3353], ["C", "2i", 0.1449, 0.3285, 0.397], ["C", "2i", 0.1346, 0.0305, 0.3148], ["C", "2i", 0.2031, 0.9814, 0.883], ["C", "2i", 0.2527, 0.2199, 0.4758], ["C", "2i", 0.2129, 0.8182, 0.3394], ["C", "2i", 0.2644, 0.4541, 0.9327], ["C", "2i", 0.2941, 0.0643, 0.7203], ["C", "2i", 0.306, 0.7729, 0.9127], ["C", "2i", 0.2992, 0.7593, 0.4278], ["O", "2i", 0.1531, -0.0082, 0.7936], ["O", "2i", 0.1714, 0.6578, 0.9082], ["Cl", "2i", 0.1319, 0.5146, 0.1745], ["Cl", "2i", 0.2753, 0.0518, 0.1034], ["Cl", "2i", 0.3325, 0.6057, 0.7029]], "relaxed_in": "r²SCAN+rVV10", "starting_structure": "a measured one from the Crystallography Open Database"}, "ground_state": {"method": "r²SCAN+rVV10", "program": "dft", "energy_above_hull_meV_per_atom": 153, "magnetic_order": "none"}, "notes_on_the_results": {"notes": ["By Löwdin's projections, Cl1's p orbital along the axis of Vzz holds 1.71 electrons, and the two across it 1.88 each on average; Cl2's p orbital along the axis of Vzz holds 1.73 electrons, and the two across it 1.89 each on average; Cl3's p orbital along the axis of Vzz holds 1.72 electrons, and the two across it 1.88 each on average. These counts move charge from anions to cations, so they compare only between sites with like neighbours, and to about 0.03 electron. In our tests an imbalance of under 0.2 electron followed the gradient poorly.", "Where the asymmetry is near 1, Vzz's sign and axis say little."]}, "run_times": {"this_property": ["r²SCAN+rVV10 single point with electric field gradients (72 atoms, 60 k-points): 37 s on 16 vCPUs (Intel Xeon).", "r²SCAN+rVV10 single point (72 atoms, 60 k-points): 70 s on 16 vCPUs (Intel Xeon).", "Together these used 29 vCPU-minutes."]}}